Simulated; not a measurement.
{"defect": "a dangling bond on Ga, backed by two As and one O", "passivant": "Mg in place of the Ga", "place": "0.4 Å into the In₀.₅Ga₀.₅As from interface 1, the upper cation-terminated (001) face of In₀.₅Ga₀.₅As under Al₂O₃", "stack": "Al₂O₃ on cation-terminated In₀.₅Ga₀.₅As(001)", "series": ["one dangling bond's passivants (at H114, a dangling bond on Ga, backed by two As and one O) in a stack of Al₂O₃ on cation-terminated In₀.₅Ga₀.₅As(001), by the passivant", "Mg in place of the Ga on the dangling bonds in a stack of Al₂O₃ on cation-terminated In₀.₅Ga₀.₅As(001)"], "model": "The clean cell has 262 atoms and is 11.8 × 11.7 Å in the plane. It repeats 19 Å of In₀.₅Ga₀.₅As and 13 Å of amorphous Al₂O₃, with no vacuum. The cell is a periodic stack of 19 Å of In₀.₅Ga₀.₅As(001), at its own r²SCAN lattice in the plane, and 13 Å of amorphous Al₂O₃, of about 3.2 g/cm³. The alloy is ordered, with In and Ga in alternate planes that are normal to the interface. The channel's two faces have 19 In–O, 14 Ga–O and 2 Ga–H bonds. The film has just enough oxygen to close every shell. The learned potentials NEP89 and PET-MAD melted the film and cooled it over about 140 ps, with restraints that kept the faces' chosen bonds, the layers and a small dipole, and kept it from crystallising. It was chosen from several such quenches for a clean gap and a weak field in the channel, in r²SCAN. r²SCAN made and undid 12 defects in it, to let it settle, and relaxed its atoms and its period. A real interface has many local structures, and this is only one model. The disorder of so small a cell leaves a built-in field of about 0.5 V/nm in the film, in HSE06, which shifts its levels with depth.", "method": "Plane-wave PAW DFT in our DFT code, with waves that fade out about a cutoff of 510 eV and end at 561, the one k-point (¼, ¼, ¼) and 0.01 eV of Gaussian smearing. The meta-GGA r²SCAN and the screened hybrid HSE06 each relaxed all the atoms, at a fixed lattice. The learned potential PET-MAD, which knows no charge, relaxed 10 starts of the bare defect and 14 with the passivant, and proposed their forms. Rough neutral single points, and then the relaxed states' orbitals, suggested which charges could be stable with the Fermi level between about -1.6 and 2.5 eV on HSE06's scale below. No charge past ±4 was tried, nor past ±2 in a cell that differs from the clean one only by an O atom or an added H. r²SCAN relaxed the likeliest forms, and any that were built by rule, with the charge +1, 0 or −1 when bare and 0 with the passivant. HSE06 relaxed the lowest of them, and further starts. Each charge's lowest state was then solved again with a free spin and a search for lower electronic states. A charge counts only if it stays at the defect, and its periodic images are removed by this study's own solution of Komsa and Pasquarello's model for layered dielectrics. The single points are only of the charges that HSE06 holds. So small a cell can't show a shallow level. A layer's band edges are calculated apart, in the same functional on a k-mesh, and lined up by the potential at its inner atoms. They are the bulk material's, and lack a thin layer's confinement, though a monolayer's are those of the lone sheet. A crystal's have r²SCAN's shift from spin–orbit coupling, which nothing else has, and a glass's lie in the tails of its bands. No energy has vibrations or temperature.", "known_errors": "Against 10 measured activation energies of H₂'s reaction with dangling bonds and of the H's loss, with zero-point terms, HSE06 was 0.35 eV off on average (16% of their size). That missed our marks, but beat predicting no change between like cases. The others' mean misses were: HISS 0.36 eV (17%), r²SCAN 0.39 eV (18%). At the Si and Ge of a channel, its barriers counted from H₂ in the gas were on average 0.33 eV too low (21%), and its energies to free an H atom 0.48 eV too high (18%). Some of the measured barriers count from H₂ dissolved in the oxide, which could move that first error by 0.1 eV (6%) either way. Those are all in Si, SiGe, SiC or SiO₂, and no other material's, passivant's or step's energy was checked. r²SCAN's anharmonic X–H stretches were on average 2.6% from 12 measured ones, some of them on free surfaces. That failed our check, as it did no better between like cases than predicting no change. Against 10 measured levels of dangling bonds at Si and SiC under SiO₂, HSE06 was 0.58 eV off on average (28% of the gap). That failed our check, as it did no better between like cases than predicting no change. On Si its +1/0 levels were on average 0.31 eV too low (28%), and its 0/−1 levels 0.13 eV too high (12%). On SiC those of a C adatom over a second-layer C, which may not be the measured centre, were 2.01 eV too high (62%). Against 46 measured levels of main-group defects in bulk crystals, placed in the middle of such stacks' channels, HSE06 gave a value for 43, and was 0.13 eV off on average (7% of the gap). That missed our marks, but beat predicting no change between like cases. Against 24 measured levels of transition metals placed likewise, HSE06 was 0.18 eV off on average (13% of the gap). That passed our check. Against 9 measured levels in insulators, which are less surely assigned, HSE06 gave a value for 7, and was 0.54 eV off on average (8% of the insulator's calculated gap), mostly too low. That missed our marks, but beat predicting no change between like cases. Against 36 measured valence offsets at insulators, HSE06 was 0.73 eV off on average (36% of their size), mostly too low. That missed our marks, but beat predicting no change between like cases. HSE06's isotropic hyperfine couplings were a median of 22% from 9 measured ones. That missed our marks, but beat predicting no change between like cases. This stack's HSE06 barrier for holes from In₀.₅Ga₀.₅As into amorphous Al₂O₃, as a mean over its interfaces, is 0.50 eV (19%) under one laboratory's measurement. This stack's HSE06 barrier for electrons from the valence edge of In₀.₅Ga₀.₅As into amorphous Al₂O₃, as a mean over its interfaces, is 0.08 eV (2%) under the median of 2 laboratories' measurements. A 4×4 k-mesh moved r²SCAN's formation energies of seven defects by up to 0.03 eV (about 1%) in a stack on Si that is 12 Å wide, and a Si vacancy's by 0.18 eV (about 5%) in one of 11 Å. The search for forms had one round unless the method says two, and it can miss a lower one, above all in a glass. After one round, a harder search put some charge over 0.1 eV lower in r²SCAN in 18 of 70 random defects, by 0.55 eV on average (19% of those formation energies) and up to 1.3. After two, a third round did so in 8 of 50 others, by 0.47 eV on average (23% of those formation energies) and up to 1.0. A state with fewer than two unpaired electrons had our DFT code's light search for lower electronic states, and its standard one lowered none of 180 such states. In 139 defects, VASP's r²SCAN levels on the same structures differed by 0.02 eV on average (0.8% of the first layer's HSE06 gap). In 73 cases drawn at random, a wider search from another seed found a passivated form over 0.1 eV lower in r²SCAN for 21, by up to 3.44 eV (74% of its binding energy). In 69 cases, VASP's r²SCAN binding energy on the same structures differed by 0.03 eV on average (0.5%).", "notes": ["Bare: At a level outside the gap of In₀.₅Ga₀.₅As, one of the two charges would in time give its carrier to those bands. It stays at the defect here, since this thin cell's gap is wider or its own atoms hold it.", "With the passivant: No other charge was run, as no form had an orbital at the defect that could take one in that range. This cell can't show a shallow level."], "conventions": "Edges, levels and orbitals count from each functional's own valence edge of In₀.₅Ga₀.₅As, where that layer comes nearest to the bare defect. A built-in field makes that edge vary with depth, which moves any energy that changes the charge. A binding energy is what it takes to remove the passivant, and a reaction energy is negative where passivation gives energy off. A solid element has its r²SCAN structure, a dense k-mesh, and no spin unless it's Cr, Mn, Fe, Co or Ni. A hybrid's energy for a metal is a doubtful zero, as the program often warned there of an unstable state, and its search lowered Co and Ni by 0.1 to 0.3 eV an atom. An energy at an edge or at mid-gap has the Fermi level there in In₀.₅Ga₀.₅As, and each defect in its lowest held charge. Atoms keep their numbers in the clean stack, added ones follow those, and z runs across the layers. Each near atom is at its periodic image nearest the defect, so a bond may cross the cell's edge. An IAO charge is an atom's charge in our DFT code's intrinsic atomic orbitals.", "band_edges_eV": {"HSE06": {"In₀.₅Ga₀.₅As": {"valence": 0.0, "conduction": 0.52}, "amorphous Al₂O₃": {"valence": -2.36, "conduction": 3.07}}, "HISS": {"In₀.₅Ga₀.₅As": {"valence": 0.0, "conduction": 0.84}, "amorphous Al₂O₃": {"valence": -2.87, "conduction": 3.64}}, "TASK": {"In₀.₅Ga₀.₅As": {"valence": 0.0, "conduction": 0.83}, "amorphous Al₂O₃": {"valence": -1.9, "conduction": 4.22}}, "r²SCAN": {"In₀.₅Ga₀.₅As": {"valence": 0.0, "conduction": 0.19}, "amorphous Al₂O₃": {"valence": -1.74, "conduction": 2.63}}, "G₀W₀ from HSE06, in the bulk crystal, on HSE06's scale, with no like correction to the defect's levels": {"known_error": "G₀W₀'s edges aren't shown to be better than the hybrids'. It has no vertex terms or vibrations, its gap of Si is 1.41 eV, or 26% over the 1.12 measured at room temperature, and a start from r²SCAN made seven crystals' gaps 6 to 15% narrower.", "In₀.₅Ga₀.₅As": {"valence": -0.53, "conduction": 0.14}}}, "reaction_energy_at_mid-gap_eV": {"exchanging atoms with hcp Mg and α-Ga": {"HSE06": -1.34, "HISS": -1.56, "r²SCAN": -1.49}}, "effect on the gap of In₀.₅Ga₀.₅As": {"bare, it has the charge +1 across the gap, as a fixed charge or an ionised donor; with the passivant, it is neutral across the gap": ["HSE06", "HISS", "r²SCAN"]}, "lowest_held_charges_as_the_Fermi_level_rises_through_that_gap": {"bare": {"HSE06": ["+1"], "HISS": ["+1"], "TASK": ["+1", "0"], "r²SCAN": ["+1"]}, "passivated": {"HSE06": ["0"], "HISS": ["0"], "r²SCAN": ["0"]}}, "charge_transition_levels_eV": {"bare": {"+1/0": {"HSE06": 0.85, "HISS": 1.01, "TASK": 0.64, "r²SCAN": 0.56}, "0/−1": {"HSE06": 0.95, "HISS": 1.18, "TASK": 0.98, "r²SCAN": 0.73}}, "passivated": "No deep level was found."}, "agreement_of_the_functionals": {"all_give_the_reaction_with_the_elements_one_sign": true, "all_give_one_effect_on_the_gap": true}, "bare_at_mid-gap_in_HSE06": [{"charge": "+1", "net_spin_moment_mu_B": 0, "atoms": [{"atom": "Ga102", "bonds_angstrom": {"O108": 1.83, "As94": 2.405, "As93": 2.49}, "bond_angles_degrees": [114.0, 115.5, 127.2], "iao_charge": 0.63, "iao_charge_in_the_clean_stack": 0.43}], "largest_move_of_a_host_atom_angstrom": {"within 5 Å": 0.49, "beyond": 0.04}, "included_correction_for_periodic_images_eV": 0.05}], "passivated_in_HSE06": [{"charge": "0", "net_spin_moment_mu_B": 0, "atoms": [{"atom": "Mg263", "bonds_angstrom": {"O108": 1.888, "As94": 2.536, "As93": 2.619}, "bond_angles_degrees": [107.1, 112.9, 133.2], "iao_charge": 1.5}], "new_bonds_angstrom": {"As93–Mg263": 2.62, "As94–Mg263": 2.54, "O108–Mg263": 1.89}, "largest_move_of_a_host_atom_angstrom": {"within 5 Å": 0.18, "beyond": 0.06}, "included_correction_for_periodic_images_eV": 0.0, "near_atoms_angstrom": {"Mg263": [0.0, 0.0, 0.0], "O108": [-0.81, -1.26, 1.15], "As94": [1.89, -0.99, -1.38], "As93": [-0.91, 2.08, -1.31], "Al241": [-0.59, -1.18, 2.92], "In101": [-2.54, -2.29, 0.46], "O182": [0.01, 0.49, 3.57], "Ga86": [0.48, -2.3, -2.94], "In85": [-2.56, 0.64, -2.81], "O167": [-2.31, -0.41, 3.09], "As95": [-1.09, -3.57, -1.55], "O256": [1.0, -2.13, 3.29], "O231": [2.88, -0.1, 2.95], "In97": [3.7, -2.11, 0.17], "O116": [0.18, -4.21, 1.28], "In81": [3.39, 0.63, -2.78], "O110": [-4.24, 0.72, 1.11]}}], "run_times": ["r²SCAN relaxation in our DFT code, 8 runs (261 to 262 atoms): 152 to 300 s each on 16 vCPUs (AMD EPYC).", "search of the defect's forms with the learned potential PET-MAD, 2 runs (261 atoms): 201 to 231 s each on 16 vCPUs (AMD EPYC).", "r²SCAN single point with a search for lower states in our DFT code, 5 runs (261 to 262 atoms): 114 to 288 s each on 32 vCPUs (AMD EPYC, AMD EPYC 9755).", "r²SCAN rough single points on the proposed forms in our DFT code, 2 runs (261 atoms): 97 to 153 s each on 16 vCPUs (AMD EPYC).", "HSE06 relaxation in our DFT code, 5 runs (261 to 262 atoms): 266 to 471 s each on 32 vCPUs (AMD EPYC).", "HSE06 single point with a search for lower states in our DFT code, 4 runs (261 to 262 atoms): 55 to 105 s each on one H200.", "HSE06 relaxation in our DFT code (261 atoms): 43 s on one H200.", "HISS single point with a search for lower states in our DFT code, 3 runs (261 atoms): 72 to 185 s each on one H200.", "HISS single point with a search for lower states in our DFT code, 2 runs (261 to 262 atoms): 70 to 74 s each on one H100.", "TASK single point with a search for lower states in our DFT code, 4 runs (261 to 262 atoms): 114 to 194 s each on 32 vCPUs (AMD EPYC).", "HSE06 single point with a search for lower states in our DFT code (261 atoms): 55 s on one H100."]}